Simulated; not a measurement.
{"formula": "Li3Fe2(PO4)3", "space_group": "R-3", "property": "effective masses", "method": {"name": "r²SCAN+U without spin–orbit coupling or phonons, as the bare bands' conductivity masses, averaged over each edge's carriers at 300 K", "program": "The DFT code and BoltzTraP2 26.3.1"}, "notes": ["A carrier's mass is the harmonic mean over directions.", "The distance to the next band is the least at one k-point, among the states within 0.1 eV of the edge.", "A density-of-states mass is that of one band with both spins which would hold as many carriers.", "The moments are held in their order, which a real crystal may have lost at 300 K. Another order, even of nearly the same energy, can halve or double a heavy mass.", "Values are capped at 50 mₑ. A heavier mass is only rough, and the interpolation's noise can make it far too light.", "These masses can depend strongly on the U, and with the same U two codes differed by a quarter in one of our tests. Real carriers in such a crystal may hop as small polarons, which are left out.", "Coordinates of k are in the reciprocal axes of the conventional cell.", "The remaining notes are on the crystal's structure and ground state.", "A real form can lie above another if it is made at high pressure or temperature. DFT can also misrank two forms, as r²SCAN puts rutile above anatase, and hcp Co above bcc.", "In our tests on oxides, the gap in r²SCAN with a U missed measured ones by 0.5 eV on average, and was about as often too wide as too narrow.", "r²SCAN+U can choose the wrong magnetic order, or give one to a crystal that really has none."], "caution": "Some of these results are doubtful; see the notes after them.", "values": {"electron_mass_mₑ": "over 50", "electron_masses_by_direction_mₑ": {"in the ab plane": 48, "along c": "over 50"}, "electron_density_of_states_mass_mₑ": 19, "effective_density_of_conduction_states_at_300_K_per_cm3": 2.1e+21, "conduction_bottom_at": "near k = (0.33, 0.33, 0.43)", "distance_to_the_next_conduction_band_of_its_spin_eV": 0.01, "distance_to_the_conduction_bottom_of_the_other_spin_eV": 0.38, "hole_mass_mₑ": 7.6, "hole_masses_by_direction_mₑ": {"in the ab plane": 10, "along c": 5.1}, "hole_density_of_states_mass_mₑ": 8.3, "effective_density_of_valence_states_at_300_K_per_cm3": 6e+20, "valence_top_at": "near k = (0.01, 0.32, 1.35)", "distance_to_the_next_valence_band_of_its_spin_eV": 0.0, "distance_to_the_valence_top_of_the_other_spin_eV": 0.12}, "structure": {"cell": {"a": 8.336, "c": 22.517}, "sites": [["Li", "18f", 0.0206, 0.3825, 0.2147], ["Fe", "6c", 0, 0, 0.151], ["Fe", "6c", 0, 0, 0.3537], ["P", "18f", -0.0004, 0.7086, 0.25], ["O", "18f", 0.0031, 0.1981, 0.6932], ["O", "18f", 0.0506, 0.8362, 0.5882], ["O", "18f", 0.0927, 0.8545, 0.1986], ["O", "18f", 0.0973, 0.8655, 0.8974]], "relaxed_in": "r²SCAN+U (U = 2.5 eV on Fe)", "starting_structure": "a measured one from the Crystallography Open Database"}, "ground_state": {"method": "r²SCAN+U", "program": "dft", "energy_above_hull_meV_per_atom": 6, "magnetic_order": "ferrimagnetic"}, "notes_on_the_results": {"notes": ["Electrons, whose edge lies at a point near k = (0.33, 0.33, 0.43): 47.5 mₑ in the ab plane and 1800 along c, with a harmonic mean of 70. Their density-of-states mass, that of one band with both spins which would hold as many carriers as all their valleys do, is 19.3 mₑ. At the edge's own wavevector, the next band of its spin lies 0.04 eV higher. Among the states within 0.1 eV of the edge, that vertical distance falls to about 0.01 eV. The other spin's edge lies about 0.38 eV higher.", "The remaining notes are on the crystal's structure and ground state.", "The crystal lies 6 meV per atom above another structure of this formula, one from the Materials Project in space group P2_1/c.", "Its opposed Fe moments are equal, as in an antiferromagnet, and it counts as ferrimagnetic only because no symmetry relates their sites."], "on_the_method": {"known_error": "We have no test on magnets or on bands as narrow as its electrons' and holes', whose masses depend strongly on the functional and the U, and whose real carriers often hop as small polarons."}}, "run_times": {"this_property": ["r²SCAN+U single point with band energies, 6 runs (40 atoms, 98 k-points, spin-polarised): from 33 s (bands at 23 k-points) to 4.8 min (bands at 320 k-points) on 16 vCPUs (AMD EPYC), summing to 12 min.", "BoltzTraP2, band interpolation and Boltzmann transport (40 atoms, 27 bands, 299 irreducible k-points): 10 s on 4 vCPUs (AMD EPYC).", "Together these used 3.2 vCPU-hours."]}}